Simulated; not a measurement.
{"formula": "BaMn2O4(O2)2", "space_group": "Fddd", "property": "dielectric response", "method": {"name": "r²SCAN finite displacements for the vibrations and the Born charges, by forces and Berry phases, and HSE06 perturbation theory for the electronic permittivity, at 0 K, in its magnetic order and averaged over that order's domains", "program": "dft", "known_error": "In our tests of this method on magnetic insulators in which HSE06 gave a value, most of them with a U, the electronic permittivity was typically 5% from the measured one (12 crystals, whose mean errors reached 10%), and the static one typically 7% (15, many measured at room temperature, whose mean errors reached 21%)."}, "notes": ["Perturbation theory here doesn't take r²SCAN with spin, so the electronic permittivity is HSE06's, on the same structure.", "The indices and the reflectance, at normal incidence, hold well below the gap and above the vibrations, and the polarisability is by Clausius and Mossotti's relation. A single permittivity is a mean over directions, and the single index and the reflectance follow from the mean electronic permittivity. The principal indices are listed lowest first, and the birefringence is their spread.", "Tensors have x along a and y in the plane of a and b, and a Born tensor is that of the atom at its site's listed position, with a row for each direction of the field. An element's sites are numbered in the structure's order.", "The listed frequencies are harmonic, at Γ and transverse, with each degenerate set given once. Stability away from Γ wasn't calculated.", "The remaining notes are on the crystal's structure and ground state.", "r²SCAN can choose the wrong magnetic order, or give one to a crystal that really has none."], "caution": "Some of these results are doubtful; see the notes after them.", "values": {"static_permittivity": 11.3, "electronic_permittivity": 4.31, "ionic_permittivity": 6.99, "refractive_index": 2.08, "principal_refractive_indices": [1.754, 1.806, 2.567], "birefringence": 0.813, "reflectance_below_the_gap": 0.122, "electronic_polarisability_Å3_per_formula_unit": 18.5, "static_permittivity_tensor": [[17.3, 0, 0], [0, 7.81, 0], [0, 0, 8.75]], "electronic_permittivity_tensor": [[6.59, 0, 0], [0, 3.26, 0], [0, 0, 3.08]], "born_charges_e": [{"site": "Ba", "mean": 3.14, "tensor": [[2.65, 0, 0], [0, 3.97, 0], [0, 0, 2.8]]}, {"site": "Mn", "mean": 3.37, "tensor": [[6.86, 0, -0.96], [0, 2.15, 0], [-0.43, 0, 1.09]]}, {"site": "O1", "mean": -0.33, "tensor": [[-0.34, -0.05, -0.33], [0.01, -0.14, 0.05], [1.19, 0.16, -0.51]]}, {"site": "O2", "mean": -2.14, "tensor": [[-3.75, -0.21, 0.02], [-0.22, -1.93, 0.25], [-0.03, 0.38, -0.73]]}], "infrared_active_frequencies_cm-1": [78, 82, 109, 129, 196, 203, 272, 282, 282, 299, 337, 352, 397, 415, 435, 506, 533, 570, 594, 602, 648, 659, 1131], "permittivity_that_each_adds": [1.73, 0.08, 0.4, 1.11, 0.12, 0.09, 0.0, 0.0, 0.0, 0.0, 0.08, 0.03, 0.0, 0.02, 2.78, 0.0, 0.17, 0.0, 0.03, 0.04, 0.24, 0.02, 0.03], "other_optical_frequencies_cm-1": [38, 52, 54, 64, 81, 88, 139, 185, 189, 195, 204, 282, 285, 288, 292, 296, 296, 341, 341, 346, 355, 399, 411, 415, 415, 432, 473, 475, 506, 542, 570, 593, 605, 663, 665, 669, 675, 1140, 1141, 1142], "highest_polar_longitudinal_frequency_cm-1": 1150}, "structure": {"origin_choice": 2, "cell": {"a": 5.327, "b": 14.167, "c": 15.655}, "sites": [["Ba", "8a", 0.125, 0.125, 0.125], ["Mn", "16f", 0.125, 0.379, 0.125], ["O", "32h", 0.0021, 0.1215, 0.4916], ["O", "32h", 0.1189, 0.0387, 0.8998]], "relaxed_in": "r²SCAN", "starting_structure": "a calculated one from the Open Quantum Materials Database"}, "ground_state": {"method": "r²SCAN", "program": "dft", "energy_above_hull_meV_per_atom": 161, "magnetic_order": "antiferromagnetic"}, "notes_on_the_results": {"notes": ["Of the 6.99 that the ions add to the mean permittivity, 2.78 comes from the vibration at 435 cm⁻¹ (kinetic energy 65% O and 34% Mn), 1.73 from that at 78 cm⁻¹ (63% Ba, 21% O and 16% Mn) and 1.11 from that at 129 cm⁻¹ (60% Ba and 31% O). The polar vibrations' mean frequency, weighted by what each adds and taken over inverse squares, is 130 cm⁻¹.", "The lowest optical vibration's kinetic energy is 50% Ba, 27% Mn and 22% O, and the highest one's 100% O.", "Where the gap without exact exchange is narrow or closed, as it is here, HSE06's electronic permittivity can be far off.", "The structure's symmetry forbids piezoelectricity.", "For comparison, the crystal was relaxed again and calculated wholly in PBEsol, with a U of 3.9 eV on Mn. Its volume there is 0.7% smaller. Its gap on the k-mesh is then 0.56 eV. That gives a mean electronic permittivity of 6.74 and a static one of 13.5, with the lowest vibration at 36 cm⁻¹. That relaxation, and any run in PBEsol with phonons or Berry phases, count in this record's times, but not in its values.", "The remaining notes are on the crystal's structure and ground state.", "Another structure of this formula, one from the Materials Project in space group Fddd too but with its atoms arranged differently, lies 34 meV per atom below the crystal.", "In its magnetic order, a distortion strains the crystal by up to 0.2% and shifts atoms by up to 0.07 Å, which is averaged out in the structure that is given.", "Without a U, the gap in r²SCAN of a compound with moments on an open d shell can be several times too narrow."]}, "run_times": {"this_property": ["r²SCAN finite-difference Γ-point phonons with their ground state (44 atoms, 40 k-points, spin-polarised): 21 min on 16 vCPUs (AMD EPYC).", "r²SCAN single point with Berry-phase polarisation, 34 runs (44 atoms, 112 k-points, spin-polarised): 38 s to 3.5 min each on 16 vCPUs (AMD EPYC), summing to 93 min.", "HSE06 single point (44 atoms, 12 k-points, spin-polarised): 72 s on 16 vCPUs (AMD EPYC).", "HSE06 DFPT permittivity and Born charges with their ground state (44 atoms, 12 k-points, further k-points of its own for the field's response, spin-polarised): 15 min on 32 vCPUs (AMD EPYC).", "PBEsol+U single point, 3 runs (44 atoms, spin-polarised): from 13 s (18 k-points) to 33 s (96 k-points) on 16 vCPUs (AMD EPYC), summing to 72 s.", "PBEsol+U relaxation (44 atoms, 36 k-points, spin-polarised, 8 steps): 37 s on 16 vCPUs (AMD EPYC).", "PBEsol+U single point with band energies, 3 runs (44 atoms, 72 k-points, spin-polarised): from 42 s (bands at 25 k-points) to 81 s (bands at 82 k-points) on 16 vCPUs (AMD EPYC), summing to 2.8 min.", "PBEsol+U DFPT Γ-point phonons, permittivity and Born charges with their ground state (44 atoms, 72 k-points, further k-points of its own for the field's response, spin-polarised): 17 min on 16 vCPUs (AMD EPYC).", "Together these used 44 vCPU-hours."]}}